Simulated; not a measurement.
{"series": "Core levels after adsorption of EtOH on α-Al₂O₃(0001)", "what_changes": "how the surface is ended", "about": "These values are gathered from the members' own records, and the series may have further members that aren't given here. A pair of members is compared in the methods that have both. The methods disagree on it if two put it in opposite orders, each by more than any stated margin, and it's otherwise too close to tell if one is within that margin. Signs are counted likewise. A percentage is null where the mean size is within the margin. Agreement between methods doesn't show that they're right.", "quantities": [{"quantity": "O 1s binding energy from the clean face's vacuum level, in eV", "methods_and_checks": ["Plane-wave PAW DFT in VASP 6.6.1, as the difference of total energies with and without a core hole, corrected on a surface for the hole's periodic images. Each functional takes the same structure, which r²SCAN+rVV10 in our DFT code relaxed, mostly from a learned potential's proposal. Each element's binding energies are tied to one measured line, so the functionals' agreement on their size shows little, and it's their changes between members that test them. The runs have a frozen core, and on our test molecules r²SCAN's 2p shifts of Al, Si, P and S were on average 6 to 7% larger than all-electron PySCF's, by up to 0.6 eV, and some metals' were off by as large a share or more. A small shift whose initial- and final-state parts nearly cancel can be off by a larger one. A member with unlike atoms of an element gives the sort that its note names. Unless the quantity names an element, that atom can be of another element from one member to the next, as the one that binds comes first. Outside metals each face has its own zero, its vacuum level, so a change of binding energy between faces includes that of their potentials, and spectra wouldn't show it as it stands. Members can differ in their site and coverage, and their own records have the known errors."], "members": [{"member": "bare α-Al₂O₃(0001)", "note": "1s of O in EtOH, bonded to H and C, and to Al of the surface", "r²SCAN": 539.88, "HSE06": 539.88, "PBEsol": 539.87}, {"member": "hydroxylated α-Al₂O₃(0001), with 15.3 bridging OH per nm²", "note": "1s of O in EtOH (which has no bond to the surface), bonded to H and C", "r²SCAN": 536.76, "HSE06": 536.74, "PBEsol": 536.8}, {"member": "hydroxylated α-Al₂O₃(0001), with 5.1 terminal OH and 5.1 bridging OH per nm²", "note": "1s of O in EtOH, bonded to H and C, and to Al of the surface", "r²SCAN": 539.95, "HSE06": 539.98, "PBEsol": 539.84}], "agreement": {"margin": 0.1, "all methods": {"on_each_member's_sign": {"agree": 3, "disagree": 0}, "on_each_pair's_order": {"agree": 2, "disagree": 0, "too_close_to_tell": 1}}, "HSE06 against r²SCAN": {"on_each_member's_sign": {"agree": 3, "disagree": 0}, "on_each_pair's_order": {"agree": 2, "disagree": 0, "too_close_to_tell": 1}, "mean_difference": 0.00333, "mean_absolute_difference_as_percent_of_the_mean_size": 0.0, "mean_absolute_difference_in_changes_between_members_as_percent_of_their_mean_size": 1.6}, "PBEsol against r²SCAN": {"on_each_member's_sign": {"agree": 3, "disagree": 0}, "on_each_pair's_order": {"agree": 2, "disagree": 0, "too_close_to_tell": 1}, "mean_difference": -0.0267, "mean_absolute_difference_as_percent_of_the_mean_size": 0.0, "mean_absolute_difference_in_changes_between_members_as_percent_of_their_mean_size": 4.7}}}, {"quantity": "shift from free EtOH's O bonded to H and C, in eV", "methods_and_checks": ["Plane-wave PAW DFT in VASP 6.6.1, as the difference of total energies with and without a core hole, corrected on a surface for the hole's periodic images. Each functional takes the same structure, which r²SCAN+rVV10 in our DFT code relaxed, mostly from a learned potential's proposal. Each element's binding energies are tied to one measured line, so the functionals' agreement on their size shows little, and it's their changes between members that test them. The runs have a frozen core, and on our test molecules r²SCAN's 2p shifts of Al, Si, P and S were on average 6 to 7% larger than all-electron PySCF's, by up to 0.6 eV, and some metals' were off by as large a share or more. A small shift whose initial- and final-state parts nearly cancel can be off by a larger one. A member with unlike atoms of an element gives the sort that its note names. Unless the quantity names an element, that atom can be of another element from one member to the next, as the one that binds comes first. Outside metals each face has its own zero, its vacuum level, so a change of binding energy between faces includes that of their potentials, and spectra wouldn't show it as it stands. Members can differ in their site and coverage, and their own records have the known errors."], "members": [{"member": "bare α-Al₂O₃(0001)", "note": "1s of O in EtOH, bonded to H and C, and to Al of the surface; counted from free EtOH's O bonded to H and C", "r²SCAN": 1.12, "HSE06": 1.12, "PBEsol": 1.04}, {"member": "hydroxylated α-Al₂O₃(0001), with 15.3 bridging OH per nm²", "note": "1s of O in EtOH (which has no bond to the surface), bonded to H and C; counted from free EtOH's O bonded to H and C", "r²SCAN": -2.01, "HSE06": -2.02, "PBEsol": -2.03}, {"member": "hydroxylated α-Al₂O₃(0001), with 5.1 terminal OH and 5.1 bridging OH per nm²", "note": "1s of O in EtOH, bonded to H and C, and to Al of the surface; counted from free EtOH's O bonded to H and C", "r²SCAN": 1.18, "HSE06": 1.22, "PBEsol": 1.01}], "agreement": {"margin": 0.1, "all methods": {"on_each_member's_sign": {"agree": 3, "disagree": 0}, "on_each_pair's_order": {"agree": 2, "disagree": 0, "too_close_to_tell": 1}}, "HSE06 against r²SCAN": {"on_each_member's_sign": {"agree": 3, "disagree": 0}, "on_each_pair's_order": {"agree": 2, "disagree": 0, "too_close_to_tell": 1}, "mean_difference": 0.01, "mean_absolute_difference_as_percent_of_the_mean_size": 1.2, "mean_absolute_difference_in_changes_between_members_as_percent_of_their_mean_size": 1.6}, "PBEsol against r²SCAN": {"on_each_member's_sign": {"agree": 3, "disagree": 0}, "on_each_pair's_order": {"agree": 2, "disagree": 0, "too_close_to_tell": 1}, "mean_difference": -0.09, "mean_absolute_difference_as_percent_of_the_mean_size": 6.3, "mean_absolute_difference_in_changes_between_members_as_percent_of_their_mean_size": 4.7}}}, {"quantity": "C 1s binding energy from the clean face's vacuum level, in eV", "methods_and_checks": ["Plane-wave PAW DFT in VASP 6.6.1, as the difference of total energies with and without a core hole, corrected on a surface for the hole's periodic images. Each functional takes the same structure, which r²SCAN+rVV10 in our DFT code relaxed, mostly from a learned potential's proposal. Each element's binding energies are tied to one measured line, so the functionals' agreement on their size shows little, and it's their changes between members that test them. The runs have a frozen core, and on our test molecules r²SCAN's 2p shifts of Al, Si, P and S were on average 6 to 7% larger than all-electron PySCF's, by up to 0.6 eV, and some metals' were off by as large a share or more. A small shift whose initial- and final-state parts nearly cancel can be off by a larger one. A member with unlike atoms of an element gives the sort that its note names. Unless the quantity names an element, that atom can be of another element from one member to the next, as the one that binds comes first. Outside metals each face has its own zero, its vacuum level, so a change of binding energy between faces includes that of their potentials, and spectra wouldn't show it as it stands. Members can differ in their site and coverage, and their own records have the known errors."], "members": [{"member": "bare α-Al₂O₃(0001)", "note": "1s of C in EtOH, bonded to 2 H, O and C", "r²SCAN": 292.58, "HSE06": 292.66, "PBEsol": 292.51}, {"member": "hydroxylated α-Al₂O₃(0001), with 15.3 bridging OH per nm²", "note": "1s of C in EtOH (which has no bond to the surface), bonded to 2 H, O and C", "r²SCAN": 291.22, "HSE06": 291.25, "PBEsol": 291.19}, {"member": "hydroxylated α-Al₂O₃(0001), with 5.1 terminal OH and 5.1 bridging OH per nm²", "note": "1s of C in EtOH, bonded to 2 H, O and C", "r²SCAN": 293.33, "HSE06": 293.43, "PBEsol": 293.17}], "agreement": {"margin": 0.1, "all methods": {"on_each_member's_sign": {"agree": 3, "disagree": 0}, "on_each_pair's_order": {"agree": 3, "disagree": 0}}, "HSE06 against r²SCAN": {"on_each_member's_sign": {"agree": 3, "disagree": 0}, "on_each_pair's_order": {"agree": 3, "disagree": 0}, "mean_difference": 0.07, "mean_absolute_difference_as_percent_of_the_mean_size": 0.0, "mean_absolute_difference_in_changes_between_members_as_percent_of_their_mean_size": 3.3}, "PBEsol against r²SCAN": {"on_each_member's_sign": {"agree": 3, "disagree": 0}, "on_each_pair's_order": {"agree": 3, "disagree": 0}, "mean_difference": -0.0867, "mean_absolute_difference_as_percent_of_the_mean_size": 0.0, "mean_absolute_difference_in_changes_between_members_as_percent_of_their_mean_size": 6.2}}}, {"quantity": "shift from free EtOH's C bonded to 2 H, O and C, in eV", "methods_and_checks": ["Plane-wave PAW DFT in VASP 6.6.1, as the difference of total energies with and without a core hole, corrected on a surface for the hole's periodic images. Each functional takes the same structure, which r²SCAN+rVV10 in our DFT code relaxed, mostly from a learned potential's proposal. Each element's binding energies are tied to one measured line, so the functionals' agreement on their size shows little, and it's their changes between members that test them. The runs have a frozen core, and on our test molecules r²SCAN's 2p shifts of Al, Si, P and S were on average 6 to 7% larger than all-electron PySCF's, by up to 0.6 eV, and some metals' were off by as large a share or more. A small shift whose initial- and final-state parts nearly cancel can be off by a larger one. A member with unlike atoms of an element gives the sort that its note names. Unless the quantity names an element, that atom can be of another element from one member to the next, as the one that binds comes first. Outside metals each face has its own zero, its vacuum level, so a change of binding energy between faces includes that of their potentials, and spectra wouldn't show it as it stands. Members can differ in their site and coverage, and their own records have the known errors."], "members": [{"member": "bare α-Al₂O₃(0001)", "note": "1s of C in EtOH, bonded to 2 H, O and C; counted from free EtOH's C bonded to 2 H, O and C", "r²SCAN": 0.24, "HSE06": 0.28, "PBEsol": 0.16}, {"member": "hydroxylated α-Al₂O₃(0001), with 15.3 bridging OH per nm²", "note": "1s of C in EtOH (which has no bond to the surface), bonded to 2 H, O and C; counted from free EtOH's C bonded to 2 H, O and C", "r²SCAN": -1.13, "HSE06": -1.13, "PBEsol": -1.16}, {"member": "hydroxylated α-Al₂O₃(0001), with 5.1 terminal OH and 5.1 bridging OH per nm²", "note": "1s of C in EtOH, bonded to 2 H, O and C; counted from free EtOH's C bonded to 2 H, O and C", "r²SCAN": 0.99, "HSE06": 1.05, "PBEsol": 0.81}], "agreement": {"margin": 0.1, "all methods": {"on_each_member's_sign": {"agree": 3, "disagree": 0}, "on_each_pair's_order": {"agree": 3, "disagree": 0}}, "HSE06 against r²SCAN": {"on_each_member's_sign": {"agree": 3, "disagree": 0}, "on_each_pair's_order": {"agree": 3, "disagree": 0}, "mean_difference": 0.0333, "mean_absolute_difference_as_percent_of_the_mean_size": 4.2, "mean_absolute_difference_in_changes_between_members_as_percent_of_their_mean_size": 2.8}, "PBEsol against r²SCAN": {"on_each_member's_sign": {"agree": 3, "disagree": 0}, "on_each_pair's_order": {"agree": 3, "disagree": 0}, "mean_difference": -0.0967, "mean_absolute_difference_as_percent_of_the_mean_size": 12.3, "mean_absolute_difference_in_changes_between_members_as_percent_of_their_mean_size": 7.1}}}, {"quantity": "shift from free EtOH's C bonded to 3 H and C, in eV", "methods_and_checks": ["Plane-wave PAW DFT in VASP 6.6.1, as the difference of total energies with and without a core hole, corrected on a surface for the hole's periodic images. Each functional takes the same structure, which r²SCAN+rVV10 in our DFT code relaxed, mostly from a learned potential's proposal. Each element's binding energies are tied to one measured line, so the functionals' agreement on their size shows little, and it's their changes between members that test them. The runs have a frozen core, and on our test molecules r²SCAN's 2p shifts of Al, Si, P and S were on average 6 to 7% larger than all-electron PySCF's, by up to 0.6 eV, and some metals' were off by as large a share or more. A small shift whose initial- and final-state parts nearly cancel can be off by a larger one. A member with unlike atoms of an element gives the sort that its note names. Unless the quantity names an element, that atom can be of another element from one member to the next, as the one that binds comes first. Outside metals each face has its own zero, its vacuum level, so a change of binding energy between faces includes that of their potentials, and spectra wouldn't show it as it stands. Members can differ in their site and coverage, and their own records have the known errors."], "members": [{"member": "bare α-Al₂O₃(0001)", "note": "1s of C in EtOH, bonded to 3 H and C; counted from free EtOH's C bonded to 3 H and C", "r²SCAN": -0.21, "HSE06": -0.21, "PBEsol": -0.27}, {"member": "hydroxylated α-Al₂O₃(0001), with 15.3 bridging OH per nm²", "note": "1s of C in EtOH (which has no bond to the surface), bonded to 3 H and C; counted from free EtOH's C bonded to 3 H and C", "r²SCAN": -0.98, "HSE06": -0.97, "PBEsol": -1.03}, {"member": "hydroxylated α-Al₂O₃(0001), with 5.1 terminal OH and 5.1 bridging OH per nm²", "note": "1s of C in EtOH, bonded to 3 H and C; counted from free EtOH's C bonded to 3 H and C", "r²SCAN": 0.63, "HSE06": 0.67, "PBEsol": 0.46}], "agreement": {"margin": 0.1, "all methods": {"on_each_member's_sign": {"agree": 3, "disagree": 0}, "on_each_pair's_order": {"agree": 3, "disagree": 0}}, "HSE06 against r²SCAN": {"on_each_member's_sign": {"agree": 3, "disagree": 0}, "on_each_pair's_order": {"agree": 3, "disagree": 0}, "mean_difference": 0.0167, "mean_absolute_difference_as_percent_of_the_mean_size": 2.7, "mean_absolute_difference_in_changes_between_members_as_percent_of_their_mean_size": 2.5}, "PBEsol against r²SCAN": {"on_each_member's_sign": {"agree": 3, "disagree": 0}, "on_each_pair's_order": {"agree": 3, "disagree": 0}, "mean_difference": -0.0933, "mean_absolute_difference_as_percent_of_the_mean_size": 15.4, "mean_absolute_difference_in_changes_between_members_as_percent_of_their_mean_size": 7.5}}}, {"quantity": "shift from the substrate's own line, of a surface atom that the species has changed, in eV", "methods_and_checks": ["Plane-wave PAW DFT in VASP 6.6.1, as the difference of total energies with and without a core hole, corrected on a surface for the hole's periodic images. Each functional takes the same structure, which r²SCAN+rVV10 in our DFT code relaxed, mostly from a learned potential's proposal. Each element's binding energies are tied to one measured line, so the functionals' agreement on their size shows little, and it's their changes between members that test them. The runs have a frozen core, and on our test molecules r²SCAN's 2p shifts of Al, Si, P and S were on average 6 to 7% larger than all-electron PySCF's, by up to 0.6 eV, and some metals' were off by as large a share or more. A small shift whose initial- and final-state parts nearly cancel can be off by a larger one. A member with unlike atoms of an element gives the sort that its note names. Unless the quantity names an element, that atom can be of another element from one member to the next, as the one that binds comes first. Outside metals each face has its own zero, its vacuum level, so a change of binding energy between faces includes that of their potentials, and spectra wouldn't show it as it stands. Members can differ in their site and coverage, and their own records have the known errors."], "members": [{"member": "bare α-Al₂O₃(0001)", "note": "2p3/2 of surface Al bonded to 3 O, and to O of the species", "r²SCAN": -0.09, "HSE06": -0.03, "PBEsol": 0.03}, {"member": "hydroxylated α-Al₂O₃(0001), with 5.1 terminal OH and 5.1 bridging OH per nm²", "note": "2p3/2 of surface Al bonded to 4 O, and to O of the species", "r²SCAN": 0.74, "HSE06": 0.79, "PBEsol": 0.76}], "agreement": {"margin": 0.1, "all methods": {"on_each_member's_sign": {"agree": 1, "disagree": 0, "too_close_to_tell": 1}, "on_each_pair's_order": {"agree": 1, "disagree": 0}}, "HSE06 against r²SCAN": {"on_each_member's_sign": {"agree": 1, "disagree": 0, "too_close_to_tell": 1}, "on_each_pair's_order": {"agree": 1, "disagree": 0}, "mean_difference": 0.055, "mean_absolute_difference_as_percent_of_the_mean_size": 13.3, "mean_absolute_difference_in_changes_between_members_as_percent_of_their_mean_size": 1.2}, "PBEsol against r²SCAN": {"on_each_member's_sign": {"agree": 1, "disagree": 0, "too_close_to_tell": 1}, "on_each_pair's_order": {"agree": 1, "disagree": 0}, "mean_difference": 0.07, "mean_absolute_difference_as_percent_of_the_mean_size": 16.9, "mean_absolute_difference_in_changes_between_members_as_percent_of_their_mean_size": 12.0}}}]}